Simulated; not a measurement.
{"formula": "La2CoTiO6", "space_group": "P2_1/c", "property": "lattice thermal conductivity", "of": {"temperature_K": 300}, "method": {"name": "the phonons' Boltzmann equation with three-phonon, four-phonon and isotope scattering but none by spins, and wave-like tunnelling between branches, on forces from r²SCAN+U", "program": "The DFT code, phono3py 4.13 and FourPhonon 1.3, with our own scripts for the force constants", "known_error": "In our test of r²SCAN near 300 K on 44 crystals that are bonded in three dimensions, it lay typically 13% above single crystals' measured values and 50% above polycrystals', and one in ten was off by a factor of 2. None of those was a metal or a magnet, or held hydrogen."}, "notes": ["The crystal is taken as perfectly ordered, and any mixing of its elements on one kind of site, as in a solid solution, would usually lower the conductivity, and greatly if their masses differ widely.", "The conductivity is a mean over directions, for the perfect lattice as it is at 0 K, whether or not that survives to this temperature.", "The force constants were fitted to the forces in 36 randomly displaced supercells, with Born charges found by perturbation theory with PBEsol+U, on the crystal as relaxed in that, with a U of 3.32 eV on Co.", "The forces are those of the antiferromagnetic state that was calculated, at 0 K. Heat that the spins carry is left out, and so is their scattering of phonons. That scattering would lower the lattice's part, above all where the spins are disordered. In our test at 300 K, MnF₂, MnO and MnTe, and NiO and Fe₂O₃ with a U, came out at 0.7 to 1.4 times their measured conductivities, but Cr₂O₃ at 3.4 times.", "The strongest bonds set the cubic forces' share, which says little of a loosely held atom.", "The carriers' medians are weighted by the heat that each mode carries, and that of the free path needn't be the product of the other two. These medians follow whichever modes still carry the heat, so more scattering can raise them.", "Branches are counted from the lowest at each wavevector.", "The phonons' mesh has 315 wavevectors, and a listed mode's share of the heat is that of all its equivalent wavevectors together. The modes nearest Γ also stand for the longer waves that the mesh misses, so their shares, and those of the lowest frequencies, depend on the mesh.", "Tunnelling between branches is in the conductivity, and is left out of the shares of the heat and of the medians.", "The grains' walls are taken to scatter every phonon. The values by axis within one grain have the bulk crystal's tunnelling.", "The heat capacity and the diffusivity too are the vibrations' alone.", "Wavevectors q are in the reciprocal axes of the conventional cell.", "The remaining notes are on the crystal's structure and ground state.", "In our tests on oxides, the gap in r²SCAN with a U missed measured ones by 0.5 eV on average, and was about as often too wide as too narrow.", "r²SCAN+U can choose the wrong magnetic order, or give one to a crystal that really has none."], "caution": "The crystal's structure or ground state is in some doubt; see the notes after the results.", "structure": {"cell": {"a": 5.561, "b": 5.64, "c": 9.644, "beta": 125.1}, "sites": [["La", "4e", 0.2578, 0.0412, 0.7494], ["Co", "2a", 0, 0, 0], ["Ti", "2d", 0.5, 0, 0.5], ["O", "4e", 0.1771, 0.0213, 0.2587], ["O", "4e", 0.2614, 0.7025, 0.0418], ["O", "4e", 0.3445, 0.2192, 0.0452]], "relaxed_in": "r²SCAN+U (U = 2.3 eV on Co and 1.4 eV on Ti)", "starting_structure": "a calculated one from the Open Quantum Materials Database"}, "values": {"conductivity_W_per_m_K": 3.9, "conductivity_by_axis_W_per_m_K": {"a": 4.2, "b": 3.2, "c": 4.3}, "principal_conductivities_W_per_m_K": [3.2, 4.1, 4.4], "isotopically_pure_conductivity_W_per_m_K": 3.9, "conductivity_in_100_nm_grains_W_per_m_K": 2.6, "conductivity_by_axis_within_one_100_nm_grain_W_per_m_K": {"a": 2.7, "b": 2.4, "c": 2.8}, "frequency_below_which_heat_is_carried_in_100_nm_grains_cm-1": {"50%": 64, "90%": 223}, "percent_of_heat_by_the_lowest_three_branches_in_100_nm_grains": 69, "lattice_thermal_diffusivity_mm2_per_s": 1.4, "isochoric_heat_capacity_MJ_per_m3_K": 2.72, "heat_carriers": {"median_free_path_nm": 44, "median_speed_km_per_s": 3.0, "median_lifetime_ps": 14, "percent_of_heat_capacity_that_carries_half_the_heat": 0.36}, "frequency_below_which_heat_is_carried_cm-1": {"50%": 53, "90%": 175}, "percent_of_heat_by_frequency_cm-1": {"0 to 50": 36, "50 to 75": 42, "75 to 100": 7, "100 to 125": 3, "125 to 150": 2, "150 to 175": 1, "175 to 200": 2, "200 to 225": 2, "225 to 250": 1, "over 250": 5}, "percent_of_heat_by_branch": {"1": 23, "2": 30, "3": 27, "4": 1, "5": 2, "6": 1, "7 to 60": 16}, "modes_that_carry_the_most_heat": [{"branch": 3, "at": "q = (1/9, 0, −1/5)", "equivalent_wavevectors": 2, "frequency_cm-1": 50, "speed_km_per_s": 6.3, "lifetime_ps": 36, "percent_of_heat": 7.3}, {"branch": 3, "at": "q = (1/9, 0, 0)", "equivalent_wavevectors": 2, "frequency_cm-1": 53, "speed_km_per_s": 6.1, "lifetime_ps": 27, "percent_of_heat": 5.4}, {"branch": 2, "at": "q = (0, 1/7, 0)", "equivalent_wavevectors": 2, "frequency_cm-1": 31, "speed_km_per_s": 3.6, "lifetime_ps": 44, "percent_of_heat": 3.6}, {"branch": 3, "at": "q = (0, 0, 1/5)", "equivalent_wavevectors": 2, "frequency_cm-1": 53, "speed_km_per_s": 6.0, "lifetime_ps": 17, "percent_of_heat": 3.3}, {"branch": 2, "at": "q = (0, 0, 1/5)", "equivalent_wavevectors": 2, "frequency_cm-1": 32, "speed_km_per_s": 3.5, "lifetime_ps": 44, "percent_of_heat": 3.0}, {"branch": 1, "at": "q = (0, 0, 1/5)", "equivalent_wavevectors": 2, "frequency_cm-1": 27, "speed_km_per_s": 3.2, "lifetime_ps": 44, "percent_of_heat": 2.5}, {"branch": 2, "at": "q = (1/9, 1/7, −1/5)", "equivalent_wavevectors": 4, "frequency_cm-1": 39, "speed_km_per_s": 3.4, "lifetime_ps": 21, "percent_of_heat": 2.4}, {"branch": 2, "at": "q = (1/9, 0, −1/5)", "equivalent_wavevectors": 2, "frequency_cm-1": 26, "speed_km_per_s": 3.4, "lifetime_ps": 40, "percent_of_heat": 2.3}], "heat_capacity_weighted_anharmonic_linewidth_percent_of_frequency": 3.1, "cubic_forces_at_classical_thermal_displacements_percent_of_harmonic": 14, "four_phonon_percent_of_heat_carrying_phonons_scattering": 5, "tunnelling_percent_of_conductivity": 12}, "ground_state": {"method": "r²SCAN+U", "program": "dft", "energy_above_hull_meV_per_atom": 0, "magnetic_order": "antiferromagnetic"}, "notes_on_the_results": {"notes": ["The direction of the lowest principal value lies along b.", "The conductivity would be 4% higher without four-phonon scattering, and unchanged in the relaxation-time approximation.", "Our own correction for the longest sound waves, which phono3py's mesh samples poorly, gives 18% of the conductivity.", "Tunnelling isn't calculated again for the mean values without four-phonon scattering, with one isotope of each element and in grains, but is held at 0.47 W/(m K).", "By the fitted force constants, the lowest optical mode at Γ is 83 cm⁻¹, with 91% of its kinetic energy on La; and the lowest mode of the waves that double the cell, at q = (0, 0, 1/2), is 65 cm⁻¹, moving the atoms mostly along a, with 70% of its kinetic energy on La and 14% on O.", "A separate calculation of its harmonic spectrum, by frozen waves, found no imaginary mode at its own wavevectors.", "The remaining notes are on the crystal's structure and ground state.", "Learned potentials relaxed some other structures of this formula and put them higher, and DFT didn't calculate them, so one may still be lower."]}, "run_times": {"this_property": ["Drawing of randomly displaced supercells: 4 s on 4 vCPUs (AMD EPYC).", "r²SCAN+U single point, 40 runs (spin-polarised): from 85 s (120 atoms, 3 k-points) to 45 min (200 atoms, 6 k-points) on 16 vCPUs (AMD EPYC), summing to 3.7 h.", "PBEsol+U single point, 2 runs (40 atoms, 16 k-points, spin-polarised): 64 s to 1.8 min each on 4 vCPUs (AMD EPYC).", "PBEsol+U single point (40 atoms, 80 k-points, spin-polarised): 65 s on 16 vCPUs (AMD EPYC).", "PBEsol+U search for the lowest filling of the orbitals (40 atoms, 9 k-points, spin-polarised, light settings): 4.7 min on 4 vCPUs (AMD EPYC).", "PBEsol+U relaxation (40 atoms, 16 k-points, spin-polarised, 6 steps): 69 s on 16 vCPUs (Intel Xeon).", "PBEsol+U single point with band energies, 4 runs (40 atoms, 80 k-points, spin-polarised): from 53 s (bands at 20 k-points) to 93 s (bands at 62 k-points) on 16 vCPUs (AMD EPYC), summing to 4.9 min.", "PBEsol+U DFPT permittivity and Born charges with their ground state (40 atoms, 32 k-points, 128-point k-mesh for the field's response in a reduced basis, spin-polarised): 9.3 min on 32 vCPUs (AMD EPYC).", "phono3py and FourPhonon, phonon Boltzmann transport with three-phonon scattering and randomly sampled four-phonon processes, after a fit of force constants to given forces (20 atoms, 315 three-phonon q-points): 4.3 min on 16 vCPUs (AMD EPYC).", "Together these used 68 vCPU-hours."]}}